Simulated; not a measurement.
{"formula": "Ag3Ru(NH3)6(CN)6·2H2O", "space_group": "P-1", "property": "orbital make-up of the electronic states", "method": {"name": "r²SCAN+rVV10, with Löwdin's projections of the states", "program": "our DFT code", "known_error": "In our tests on 61 crystals, our DFT code and VASP agreed within 0.05 eV on a centre and 1 point on a share nine times in ten, but another choice of orbitals often changes a share by 10 to 60% of itself, and typically moves a centre by 0.1 eV, or by 0.3 for an early metal's d and 0.7 for a metal's p."}, "notes": ["Our DFT code projects the states on free atoms' orbitals, made orthogonal by Löwdin's method, and our own script averages over energy, so counts and shares are approximate.", "A shell's centre is the mean energy of the middle 80% of its filled states, over all its element's atoms, and its marks are the means around their 10% and 90% points. Its count includes its share of the bonds, so a formally empty shell has one too.", "What a shell has below the lowest energy that is counted, as in the 2s bands of N, O and F, is left out, so its count can be short.", "Energies are from the valence-band top, and states are counted down to −12 eV. A shell may have gaps between its marks, so its centre is a mean and needn't be a level. Weight in a distant band can pull a mark far out, and the centre too.", "The shares of the highest filled and the lowest empty state are means over any states that are degenerate with them. Those within 0.3 eV can differ, since a flatter band nearby can outweigh that state.", "The rest of the states lies in shells that aren't named, such as most elements' outer s, or in no orbital, as between the atoms. Most metals' empty p shells aren't projected on, so their neighbours' counts and shares take in part of that weight.", "The remaining notes are on the crystal's structure and ground state.", "Without a U, the gap in r²SCAN+rVV10 of a compound with moments on an open d shell can be several times too narrow.", "r²SCAN+rVV10 can choose the wrong magnetic order, or give one to a crystal that really has none."], "caution": "The crystal's structure or ground state is in some doubt; see the notes after the results.", "values": {"filled_shells": {"Ag 4d": {"electrons_per_atom": 9.7, "centre_eV": -3.11, "lower_mark_eV": -5.1, "upper_mark_eV": -1.9}, "Ru 4d": {"electrons_per_atom": 6.5, "centre_eV": -1.68, "lower_mark_eV": -5.9, "upper_mark_eV": 0.0}, "C 2p": {"electrons_per_atom": 2.6, "centre_eV": -3.76, "lower_mark_eV": -6.6, "upper_mark_eV": -2.3}, "O 2p": {"electrons_per_atom": 5.0, "centre_eV": -4.77, "lower_mark_eV": -8.6, "upper_mark_eV": -2.5}, "N 2p": {"electrons_per_atom": 4.0, "centre_eV": -5.01, "lower_mark_eV": -8.0, "upper_mark_eV": -2.6}, "H 1s": {"electrons_per_atom": 0.4, "centre_eV": -7.59, "lower_mark_eV": -8.5, "upper_mark_eV": -5.4}}, "shares_within_0.3_eV_of_the_valence_band_top_percent": {"Ru 4d": 46, "Ag 4d": 24, "C 2p": 7, "N 2p": 4, "H 1s": 3, "the rest": 16}, "shares_within_0.3_eV_of_the_conduction_band_bottom_percent": {"Ru 4d": 93, "H 1s": 4, "N 2p": 2, "the rest": 1}, "shares_of_the_highest_filled_state_percent": {"Ru 4d": 80, "Ag 4d": 5, "H 1s": 4, "N 2p": 3, "C 2p": 2, "O 2p": 1, "the rest": 4}, "shares_of_the_lowest_empty_state_percent": {"Ru 4d": 93, "H 1s": 4, "N 2p": 1, "the rest": 1}, "other_spins_edge_below_the_valence_band_top_eV": 0.08, "other_spins_edge_above_the_conduction_band_bottom_eV": 2.23, "top_and_bottom_have_opposite_spins": false}, "structure": {"cell": {"a": 6.967, "b": 7.892, "c": 8.874, "alpha": 88.73, "beta": 89.77, "gamma": 74.03}, "sites": [["Ag", "1a", 0, 0, 0], ["Ag", "2i", 0.439, 0.7999, 0.9683], ["Ru", "1g", 0, 0.5, 0.5], ["C", "2i", 0.0908, 0.2119, 0.0647], ["C", "2i", 0.3829, 0.9396, 0.7681], ["C", "2i", 0.4678, 0.6614, 0.1688], ["O", "2i", 0.1781, 0.9691, 0.3755], ["N", "2i", 0.0226, 0.3595, 0.7081], ["N", "2i", 0.1526, 0.3258, 0.1057], ["N", "2i", 0.1397, 0.6798, 0.5917], ["N", "2i", 0.2819, 0.3427, 0.4354], ["N", "2i", 0.3501, 0.0155, 0.653], ["N", "2i", 0.4883, 0.5852, 0.284], ["H", "2i", 0.051, 0.5588, 0.2091], ["H", "2i", 0.0463, 0.7719, 0.6572], ["H", "2i", 0.0357, 0.7455, 0.2957], ["H", "2i", 0.1665, 0.3107, 0.7438], ["H", "2i", 0.1866, 0.7513, 0.509], ["H", "2i", 0.2688, 0.2884, 0.3336], ["H", "2i", 0.237, 0.995, 0.4695], ["H", "2i", 0.2611, 0.616, 0.6554], ["H", "2i", 0.2906, 0.9367, 0.3077], ["H", "2i", 0.3431, 0.2418, 0.5095], ["H", "2i", 0.3801, 0.416, 0.4167]], "relaxed_in": "r²SCAN+rVV10", "starting_structure": "a calculated one from the Materials Cloud three-dimensional crystals database, as copied in the data set Massive Atomic Diversity"}, "ground_state": {"method": "r²SCAN+rVV10", "program": "our DFT code", "energy_above_hull_meV_per_atom": 163, "magnetic_order": "ferromagnetic", "kind_of_order_is_decided_in_this_method": false}, "notes_on_the_results": {"notes": ["The remaining notes are on the crystal's structure and ground state.", "The crystal's relaxation moved far from the starting structure.", "The magnetic order is undecided, since the lowest states are too close to rank with confidence.", "The ground state leaves out spin–orbit coupling, which is strong on Ru, and can change or remove the moments, and with them the order and any gap."]}, "run_times": {"this_property": ["Our DFT code, r²SCAN+rVV10 single point with density of states (46 atoms, 80 k-points, 504-point k-mesh for the density of states, spin-polarised): 7.9 min on 16 vCPUs (AMD EPYC)."]}}